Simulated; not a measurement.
{"formula": "Y4ZrZn5", "space_group": "P4/mmm", "property": "Bader charges", "method": {"name": "r²SCAN, with Bader's analysis of the density", "program": "our DFT code", "known_error": "In our tests on over 100 crystals, our DFT code's and VASP's mean charges of an element differed by 0.01 e in the median, and by about 0.3 e at most, in perchlorates, where our DFT code's match a calculation with all the electrons."}, "notes": ["Sites are numbered by element in the order of the structure's list, and are given only where an element's atoms differ by 0.05 e or more.", "A Bader charge is not an oxidation state: in a salt it's usually smaller, and in an alloy it also counts how the atoms share the space.", "Our own script averages the atoms' charges, and gives any maximum of the density on a bond between two like atoms of a non-metal or metalloid to those atoms.", "Electrons between the atoms, as in an electride, count as an atom's unless the density has a maximum there."], "caution": "The crystal's structure or ground state is in some doubt; see the notes after the results.", "structure": {"cell": {"a": 3.524, "c": 17.492}, "sites": [["Y", "2g", 0, 0, 0.1904], ["Y", "2g", 0, 0, 0.3966], ["Zr", "1a", 0, 0, 0], ["Zn", "1d", 0.5, 0.5, 0.5], ["Zn", "2h", 0.5, 0.5, 0.0854], ["Zn", "2h", 0.5, 0.5, 0.2935]], "relaxed_in": "r²SCAN", "starting_structure": "a calculated one from the Alexandria database"}, "values": {"mean_charges_e": {"Y": 1.48, "Zr": 1.04, "Zn": -1.39}, "charges_of_unlike_sites_e": {"Zn1": -1.49, "Zn2": -1.23, "Zn3": -1.5}, "mean_basin_volumes_Å3": {"Y": 17.4, "Zr": 18.2, "Zn": 25.9}}, "ground_state": {"method": "r²SCAN", "program": "our DFT code", "energy_above_hull_meV_per_atom": 17, "magnetic_order": "antiferromagnetic"}, "notes_on_the_results": {"notes": ["The remaining notes are on the crystal's structure and ground state.", "DFT often gives a metal weak moments that the real one lacks, so this one's may not be real."]}, "run_times": {"this_property": ["Our DFT code, r²SCAN single point with Bader charges (20 atoms, 196 k-points, spin-polarised): 50 s on 16 vCPUs (AMD EPYC)."]}}